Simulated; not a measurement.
{"film": "amorphous InGaZnO₄", "defect": "one added H", "method": "Plane-wave PAW DFT in VASP 6.6.1, with the potentials In_d, Ga_d_GW, Zn, O and H, at 450 eV, in a periodic amorphous cell of about 72 metal atoms, made self-consistent at the one k-point (¼, ¼, ¼). Each run begins with a rough one in PBEsol, which in a charged cell gives a BRMIX warning, as it starts from neutral atoms. Every run is a single point at a structure that r²SCAN relaxed in our DFT code, in a cell that a learned potential had quenched. A defect's structure is a minimum from a search about one site. It needn't be the lowest there, nor its charge the stable one. The cell has one defect for about 100 O, and a uniform background cancels any charge. Its O are matched to the perfect film's by the least movement, which also names any vacant site, and a distance from the defect is from the nearest of that site and its H. r²SCAN and LAK are meta-GGAs, and HSE06 is a screened hybrid. A shift is a core electron's binding energy, as XPS sees it, less its element's mean in the perfect cell. An initial-state shift has no hole, and is that of the depth of r²SCAN's 1s level, for the metals too. A shift with the hole comes from the cost in total energy of taking an electron from one atom's O 1s, In 3d, Ga 2p or Zn 2p shell and out of the cell, while the valence electrons relax, without spin, and the atoms and the other core electrons are held. That cost less the 1s level's depth is set against its mean over eight O, or two atoms of that metal, drawn at random from the perfect cell, and the difference is added to the initial-state shift. A defect's cell is aligned with the perfect one on the levels of the half of the atoms that lie furthest from the defect. The atoms described are any hydroxyl's O, the nearest metal to any H on metal and, where electrons are trapped, the nearby metal or pair of metals whose spheres gain most s electrons in r²SCAN. Beside an H, those must also match the metals that hold the electrons in our DFT code. If that leaves no O or no metal, the most changed one is added, which is that within 4 Å whose 1s level the defect moves most, up or down. In, Ga and Zn count as bonded to O within 2.65, 2.35 and 2.5 Å, and to H within 2.45, 2.2 and 2.25, and H to O within 1.3.", "film's_making": "The film is modelled by 8 cubic, periodic and stoichiometric cells of 168 atoms, with no surface and no hydrogen of their own. A learned potential cooled each from a melt, at 10 K/ps from 1,900 to 700 K, at no pressure. r²SCAN relaxed the cells to zero pressure, though a cube keeps a shear stress of about 1 GPa, and aged them: it put a vacancy (neutral, and +2) or a proton at each O, or a hydride beside each metal atom, relaxed, undid that and relaxed again, and kept any form that was over 0.04 eV lower with no O–O or metal–metal bond. A wider search can still find lower ones. A sputtered or ALD film isn't made so, and its structure may differ.", "known_errors": "An initial-state shift can have the wrong sign beside a defect: in our first 450 or so defects, r²SCAN's hole added 0.4 to 1.0 eV at a hydroxyl, and took 0.3 to 1.0 eV from a metal with trapped electrons, 0.2 ± 0.1 from a hydride's metal and 0.1 ± 0.2 from an O beside a vacancy. Beside a charged defect that was alone, with no free carriers, the shifts would be roughly 0.2 eV higher for each positive charge and lower for each negative one, which can be 100% of them, and that isn't added. The few drawn atoms leave the zero of the shifts with a hole unsure by about 0.04 eV, or 8% of a shift of 0.5 eV. In five defects' cells, a cutoff of 600 eV or four k-points moved r²SCAN's shifts by at most 0.01 eV, or 2% of their mean size. Between gases, such shifts were within about 5% of those of PySCF with all electrons, though each metal had only two or three gases. No larger cell was tried, and no second code has repeated a film.", "lab_check": "Against hydroxyls' measured O 1s shifts in eight crystalline hydroxides and oxyhydroxides, r²SCAN's were 14% (0.16 eV) off on average, mostly too small, which passes our bar of 25%. LAK's and HSE06's were 12% off. In amorphous InGaZnO₄, ZnGa₂O₄ and ZnAl₂O₄, seven separations of O 1s from a metal's line, less the same in that metal's own oxide, were 92% (0.23 eV) off in r²SCAN, which misses that bar, though the sources themselves scatter by 0.1 to 0.3 eV. The shifts of metal–metal bonds in GaSe and InSe had the right sign and were 33% too small, but are too few for a test. No shift at a vacancy or a hydride was checked.", "series": "XPS shifts: added H atoms in amorphous InGaZnO₄", "cell": {"name": "cell 6, site 92", "atoms_with_no_defect": "In24 Ga24 Zn24 O96", "side_Å": 12.75, "film's_density_g/cm³": 5.84}, "charge": "+1", "hydrogen_is": "a hydroxyl", "atoms_within_4_Å_of_the_defect_or_described_below,_by_their_numbers_in_this_cell,_xyz_in_Å": "H 168: 0.00 0.00 0.00; O 84: -0.41 0.01 0.89; O 120: 0.32 -0.63 -1.87; Zn 58: 1.22 -0.46 1.94; O 92: -1.82 1.35 -0.85; In 10: -2.47 -0.40 0.35; Zn 65: 0.31 -2.38 -0.88; Ga 31: -0.34 2.55 -0.44; O 164: 1.69 -1.91 0.80; O 104: 1.39 2.17 -0.92; Zn 60: -1.38 0.11 -2.38; O 163: -1.55 -2.38 -0.11; Zn 66: 1.96 0.36 -2.34; Zn 68: -0.99 1.64 2.43; O 140: 2.86 0.60 1.42; O 103: -0.32 3.02 1.33; O 128: 0.80 0.96 3.24; O 167: -2.53 0.28 2.54; O 116: -2.98 -0.95 -1.91; Ga 28: 3.24 1.96 0.06; O 160: 3.57 0.49 -1.21; In 0: 3.63 -1.36 0.00", "about_this_form": ["A wider search in r²SCAN has since found a lower form at this site and charge."], "atoms": [{"line": "O 1s of atom 84", "is": "a hydroxyl's O", "neighbours_(and_how_many_O_each_metal_has)": "Zn at 1.99 Å (4 O), In at 2.18 Å (6 O), Zn at 2.31 Å (5 O); H at 0.978 Å", "from_the_defect_Å": 0.98, "in_the_perfect_film": "Zn at 1.91 Å (4 O), Zn at 2.06 Å (5 O), In at 2.09 Å (5 O), In at 2.28 Å (6 O)", "moved_from_there_Å": 0.95, "initial-state_shift_in_r²SCAN_eV": 0.62, "of_which_the_change_from_the_perfect_film_eV": 0.7, "shift_with_the_hole_eV": {"r²SCAN": 1.25, "LAK": 1.38, "HSE06": 1.27}}, {"line": "Zn 2p of atom 68", "is": "the most changed metal within 4 Å", "neighbours": "O at 1.89, 2.06, 2.07, 2.07 and 2.31 Å; nearest metal In at 2.98 Å", "from_the_defect_Å": 3.09, "in_the_perfect_film": "O at 1.91, 2.06, 2.08, 2.12 and 2.13 Å; nearest metal Zn at 2.95 Å", "moved_from_there_Å": 0.04, "initial-state_shift_in_r²SCAN_eV": 0.28, "of_which_the_change_from_the_perfect_film_eV": 0.27, "shift_with_the_hole_eV": {"r²SCAN": 0.41, "LAK": 0.46, "HSE06": 0.45}}], "other_atoms_within_4_Å": {"columns": "the atom (and its neighbours), its distance from the defect in Å, its initial-state shift in r²SCAN, and the change in that from the perfect film, in eV", "rows": ["O 120 (Zn4) 2.00 0.25 0.14", "Zn 58 (4 O) 2.34 0.32 0.22", "O 92 (In2GaZn) 2.42 0.59 -0.18", "In 10 (6 O, was 5 O) 2.53 0.86 0.04", "Zn 65 (5 O) 2.56 0.27 0.11", "Ga 31 (4 O) 2.61 0.17 0.00", "O 164 (InGaZn2) 2.68 0.38 0.01", "O 104 (Ga2Zn2) 2.73 0.21 -0.04", "Zn 60 (4 O) 2.76 0.36 0.05", "O 163 (InGa2Zn) 2.85 0.69 0.03", "Zn 66 (5 O) 3.07 -0.15 0.00", "O 140 (InGa2Zn2) 3.25 -0.15 -0.06", "O 103 (Ga2Zn) 3.32 -0.06 -0.04", "O 128 (InGaZn2) 3.47 0.30 0.55", "O 167 (In2GaZn) 3.60 0.78 0.85", "O 116 (In2GaZn) 3.67 0.24 -0.02", "Ga 28 (6 O) 3.79 0.17 0.01", "O 160 (InGaZn2) 3.80 0.03 0.01", "In 0 (6 O) 3.88 0.35 -0.01"]}, "initial-state_shifts_in_r²SCAN_of_the_cell's_95_O_other_than_a_hydroxyl's": {"mean_change_from_the_perfect_film_of_the_11_within_4_Å_eV": 0.11, "greatest_eV": {"here": 0.86, "at_the_same_sites_in_the_perfect_film": 0.78}, "number_over_+0.8_eV": {"here": 1, "at_the_same_sites_in_the_perfect_film": 0}}, "rough_addition_to_the_shifts_beside_the_defect_if_it_were_alone,_with_no_background_or_free_carriers,_as_a_point_charge_in_the_film's_calculated_static_permittivity_eV": 0.2, "mean_seconds_for_one_hole_on_16_vCPUs,_with_the_last_two_starting_from_r²SCAN's_orbitals": {"the start in PBEsol": 408, "r²SCAN": 582, "LAK": 662, "HSE06": 3281}, "run_times": ["r²SCAN ground state, with core levels and field gradients, in VASP, 2 runs (168 to 169 atoms): 497 to 735 s each on 16 vCPUs (Intel Xeon).", "single points with a core hole in r²SCAN, then LAK, then HSE06, in VASP, 2 runs (169 atoms): 4,435 to 5,437 s each on 16 vCPUs (AMD EPYC).", "LAK ground state, with core levels and field gradients, in VASP (169 atoms): 854 s on 16 vCPUs (AMD EPYC).", "HSE06 ground state, with core levels and field gradients, in VASP (169 atoms): 2,786 s on 16 vCPUs (Intel Xeon)."]}